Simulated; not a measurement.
{"property": "core-level binding energies and their shifts (XPS)", "surface": "fluorinated wurtzite ZnO(10-10), with 11.9 F per nm²", "species": "SiHCl3 (trichlorosilane), after a reaction on the surface. It is split into Cl2HSi (bonded to the surface's O) and Cl (bonded to the surface's Zn). Within the adsorbate 1 Si–Cl bond opened. Within the slab 3 Zn–O bonds opened and 1 Zn–O bond formed.", "structure_from": "r²SCAN+rVV10 in our DFT code relaxed it, after a search with a learned potential. That search was for the whole adsorbate and met this product on the way, so other products may lie lower, and the barrier to it wasn't calculated. In that functional it lies at -1.78 eV from the clean slab and the free adsorbate.", "series": ["Core levels of the products of the adsorption of the chlorosilanes on fluorinated wurtzite ZnO(10-10), with 11.9 F per nm², changing the number of Cl", "Core levels of the products of the adsorption of SiHCl3 on fluorinated crystalline oxides, changing the oxide", "Core levels of the products of the adsorption of SiHCl3 on wurtzite ZnO(10-10), changing how the surface is ended"], "slab": "The slab was cut from the bulk crystal, with 4 bilayers, of which the lowest 2 are held. Some of the top layer's O were each exchanged for two F, at places that were sought with the learned potential PET-MAD and ranked in r²SCAN+rVV10. That layer is an oxyfluoride, with about a quarter of the F below the surface. Its back has the same ending, which is held too. Here its cell has 32 F, 64 Zn, 48 O, Si, H and 3 Cl in all, on 1.34 nm², which makes 0.75 of the added species per nm². The clean face is metastable, as a rearranged form of a slab of 144 atoms lies about 1.6 eV lower in r²SCAN+rVV10.", "definition": "A binding energy is the energy that takes one electron out of that atom's core shell, with the other electrons relaxed and the nuclei held, as in the main line of an X-ray photoelectron spectrum (XPS). It counts from the clean face's vacuum level, with the substrate's own lines held where they are on the clean face, as spectra are aligned in practice. A measured spectrum counts from the sample's Fermi level, and so lies several eV lower, so it's the distances between the lines here, the substrate's included, that compare with one. A shift is this line less the other, so that a positive one is a higher binding energy. Its initial-state part is the change in the depth of the shell's Kohn–Sham level without a hole, and its final-state part is the rest, which is negative where the hole is better screened. Satellites, multiplets and vibrations are left out.", "method": "Plane-wave PAW DFT in VASP 6.6.1, in r²SCAN, HSE06 and PBEsol, all on that one structure, with a cutoff of 450 eV, real-space projectors, Gaussian smearing of 0.05 eV, the Γ point, and the Coulomb kernel cut off across the vacuum. The PAW files are F, Zn, O, Si_GW, H and Cl_GW. Each energy is the difference of two self-consistent total energies, with and without the hole (ΔSCF). The hole is spherical and has no spin, and the rest of the core is frozen. The runs have no spin. The electron leaves the slab. Our own classical correction turns the thin slab, with a hole in every cell, into a thick solid with one hole. It treats the hole as a charge in a layered dielectric (after Komsa and Pasquarello, Phys. Rev. Lett. 110, 095505, 2013), whose permittivity is the slab's own answer to a field in r²SCAN. With a hole the bands' fillings are held, with few or no empty bands, so VASP's warnings of too few bands and of their order are expected. The energy is minimised until a step gains under 3 meV, or for at most 16 steps (twice, if those still gain over 30), in PBEsol from the ground state's orbitals, and then in each other functional from the last one's. That aims at the state which grows out of the ground state, though where the hole pulls an empty level down, electrons can drift into it. Charges are Bader's, from critic2, and count the hole's own. They're only a rough guide to a shift, since a hole makes its atom's basin swell, and the border between two atoms of one element moves easily. So a species' gain of Bader electrons overstates what the hole draws from the slab, most of all where its atom is bonded to the surface. A bond here is a distance within about 0.4 Å of the sum of two covalent radii. For H that is 0.3 Å, so a line's fragment may be named without an H that bridges to the surface.", "scale": "The calculation gives only differences, so each functional is made to match one measured line of each element, which no shift depends on: Si 2p3/2 at 107.1 eV in SiH4 gas (our estimate from the 107.3 eV that Ozaki et al., 2016 give for Si 2p, which we take for the doublet's centre); Cl 2p3/2 at 207.39 eV in HCl gas (as given by Beach, 1985); O 1s at 539.9 eV in H2O gas (as given by Ozaki et al., 2016); Zn 2p3/2 at 1021.8 eV from the Fermi level in zinc (as given by the X-Ray Data Booklet), with HSE06 made to match r²SCAN on ZnMe2 gas instead. ", "known_errors": "Our lab check was on OH, water and small molecules on oxides, half of them on TiO₂. r²SCAN missed 14 measured shifts between two lines of one element in one sample by 0.30 eV on average, or 11% of their mean size (HSE06 by 0.31 eV and PBEsol by 0.29 eV), and by 1.1 at most, and had the right sign in 14 of the 14 of 0.2 eV or more. It missed 4 distances between lines of unlike elements by 0.34 eV on average, or 0.16% (HSE06 by 0.26 eV and PBEsol by 0.53 eV), and by 0.5 at most. That met our own marks. It had no case like this one, with such a species on this sort of substrate, so these values' errors may be larger. The scale of Zn is set in a metallic crystal, and carries over to other materials less well. On such scales r²SCAN's binding energies of gases were off from measurements by -0.1 to +0.1 eV for Sn, -1.2 to -0.3 eV for Ti, -1.1 to -0.3 eV for Cr, +0.3 to +0.4 eV for Fe and +0.2 to +0.9 eV for Co (at most 0.3%), and no other element was tested. A distance between such a line and another element's has that error too, and shifts between like compounds should be surer. On the molecules by which we chose the PAW files, r²SCAN's shifts differed on average from those of all-electron PySCF, whose whole core relaxes, by 0.18 eV for Si (7%; 6 molecules; 0.11 eV in the final-state part alone), 0.09 eV for Cl (3%; 7 molecules; 0.03 eV in the final-state part alone), 0.03 eV for O (2%; 8 molecules; 0.05 eV in the final-state part alone) and 0.14 eV for Zn (6%; 3 molecules; 0.29 eV in the final-state part alone). In tests on a few insulators and semiconductors, a line moved by 0.03 eV on average and 0.16 at most with the holes twice as far apart, at the same coverage (21 holes, in PBEsol); by 0.03 eV on average and 0.10 at most with a thicker slab (9 holes, in PBEsol); by 0.01 eV on average and 0.08 at most with a finer k-mesh (15 holes, in PBEsol); by 0.03 eV on average and 0.13 at most with a cutoff of 600 eV and exact projectors (9 holes, in r²SCAN). Between our thin slabs of one compound, the distance of the substrate's own lines from each other varies by up to about 0.4 eV (0.7 in SrTiO₃). No shift of a surface species from a free molecule was checked against measurements, and such a one also has the error of the face's vacuum level. The lines are for this coverage, and include the field of the species in the other cells. In three PBEsol tests outside metals, a quarter of the coverage moved a line by 0.14 to 0.37 eV, or 14 to 27% of the species' change to the vacuum level. A line also depends on its structure: bonds 0.02 Å shorter moved one molecule's Hf 4f by 0.22 eV.", "substrate": {"about": "Its own lines are of a hole on one atom near the clean slab's middle, which is only 6 Å under its outermost atoms, moved by their initial-state shifts to the mean of that element's atoms there.", "binding_energy_eV": {"Zn 2p3/2": {"r²SCAN": 1027.9, "HSE06": 1028.14, "PBEsol": 1027.7}, "O 1s": {"r²SCAN": 537.17, "HSE06": 537.24, "PBEsol": 537.19}}, "standard_deviation_of_those_atoms'_levels_in_r²SCAN_eV": {"Zn": 0.08, "O": 0.09}, "electronic_permittivity_in_the_slab's_middle_in_r²SCAN": 4.3, "change_of_the_vacuum_level_from_the_clean_face's_in_r²SCAN_eV": -0.46}, "lines": [{"line": "Si 2p3/2", "atom": "Si1", "which_is": "Si in Cl2HSi, bonded to H and 2 Cl, and to O of the surface", "atoms_like_it_with_itself": 1, "bond_lengths_ang": {"H": [1.46], "Cl": [2.03, 2.07], "surface O": [1.63]}, "height_over_the_clean_face's_outermost_heavy_atom_ang": 0.1, "binding_energy_eV": {"r²SCAN": 109.5, "HSE06": 109.7, "PBEsol": 109.17}, "shifts": [{"from": "free SiHCl3's Si bonded to H and 3 Cl", "eV": {"r²SCAN": -0.04, "HSE06": 0.1, "PBEsol": -0.22}, "initial-state_part_in_r²SCAN_eV": 1.07, "final-state_part_in_r²SCAN_eV": -1.11}], "in_r²SCAN": {"bader_charge_without_and_with_the_hole_e": [2.91, 2.47], "species'_gain_of_bader_electrons_with_the_hole": 0.3, "correction_for_the_hole's_images_already_included_eV": 2.77}}, {"line": "Cl 2p3/2", "atom": "Cl2", "which_is": "Cl, bonded to 2 Zn of the surface", "atoms_like_it_with_itself": 1, "bond_lengths_ang": {"surface Zn": [2.28, 2.28]}, "height_over_the_clean_face's_outermost_heavy_atom_ang": 1.7, "binding_energy_eV": {"r²SCAN": 205.64, "HSE06": 205.75, "PBEsol": 205.57}, "shifts": [{"from": "free SiHCl3's Cl bonded to Si", "eV": {"r²SCAN": -0.96, "HSE06": -0.84, "PBEsol": -1.02}, "initial-state_part_in_r²SCAN_eV": 0.37, "final-state_part_in_r²SCAN_eV": -1.33}], "in_r²SCAN": {"bader_charge_without_and_with_the_hole_e": [-0.58, 0.1], "species'_gain_of_bader_electrons_with_the_hole": 0.3, "correction_for_the_hole's_images_already_included_eV": 2.93}}, {"line": "Cl 2p3/2", "atom": "Cl3", "which_is": "Cl in Cl2HSi, bonded to Si", "atoms_like_it_with_itself": 1, "bond_lengths_ang": {"Si": [2.03]}, "height_over_the_clean_face's_outermost_heavy_atom_ang": 0.7, "binding_energy_eV": {"r²SCAN": 206.7, "HSE06": 206.82, "PBEsol": 206.52}, "shifts": [{"from": "free SiHCl3's Cl bonded to Si", "eV": {"r²SCAN": 0.1, "HSE06": 0.23, "PBEsol": -0.07}, "initial-state_part_in_r²SCAN_eV": 1.29, "final-state_part_in_r²SCAN_eV": -1.19}], "in_r²SCAN": {"bader_charge_without_and_with_the_hole_e": [-0.72, 0.03], "species'_gain_of_bader_electrons_with_the_hole": 0.14, "correction_for_the_hole's_images_already_included_eV": 2.83}}, {"line": "Cl 2p3/2", "atom": "Cl4", "which_is": "Cl in Cl2HSi, bonded to Si", "atoms_like_it_with_itself": 1, "bond_lengths_ang": {"Si": [2.07]}, "height_over_the_clean_face's_outermost_heavy_atom_ang": 1.0, "binding_energy_eV": {"r²SCAN": 206.98, "HSE06": 207.11, "PBEsol": 206.78}, "shifts": [{"from": "free SiHCl3's Cl bonded to Si", "eV": {"r²SCAN": 0.38, "HSE06": 0.51, "PBEsol": 0.19}, "initial-state_part_in_r²SCAN_eV": 1.66, "final-state_part_in_r²SCAN_eV": -1.28}], "in_r²SCAN": {"bader_charge_without_and_with_the_hole_e": [-0.71, 0.02], "species'_gain_of_bader_electrons_with_the_hole": 0.16, "correction_for_the_hole's_images_already_included_eV": 2.85}}, {"line": "O 1s", "atom": "O5", "which_is": "surface O bonded to 2 Zn, and to Si of the species", "atoms_like_it_with_itself": 1, "bond_lengths_ang": {"Zn": [1.93, 1.99], "species Si": [1.63]}, "height_over_the_clean_face's_outermost_heavy_atom_ang": -1.5, "binding_energy_eV": {"r²SCAN": 538.75, "HSE06": 538.86, "PBEsol": 538.63}, "shifts": [{"from": "the substrate's own line", "eV": {"r²SCAN": 1.58, "HSE06": 1.61, "PBEsol": 1.43}, "initial-state_part_in_r²SCAN_eV": 0.76, "final-state_part_in_r²SCAN_eV": 0.82}], "in_r²SCAN": {"bader_charge_without_and_with_the_hole_e": [-1.46, -0.88], "correction_for_the_hole's_images_already_included_eV": 2.63}}, {"line": "Zn 2p3/2", "atom": "Zn6", "which_is": "surface Zn bonded to 2 F and O, and to Cl of the species", "atoms_like_it_with_itself": 2, "bond_lengths_ang": {"F": [1.9, 1.92], "O": [1.98], "species Cl": [2.28]}, "height_over_the_clean_face's_outermost_heavy_atom_ang": -0.1, "binding_energy_eV": {"r²SCAN": 1028.74, "HSE06": 1029.0, "PBEsol": 1028.51}, "shifts": [{"from": "the substrate's own line", "eV": {"r²SCAN": 0.84, "HSE06": 0.86, "PBEsol": 0.81}, "initial-state_part_in_r²SCAN_eV": 0.09, "final-state_part_in_r²SCAN_eV": 0.75}], "in_r²SCAN": {"bader_charge_without_and_with_the_hole_e": [1.36, 1.95], "range_of_the_like_atoms'_initial-state_shifts_from_this_one_eV": [0.0, 0.2], "correction_for_the_hole's_images_already_included_eV": 2.75}}, {"line": "O 1s", "atom": "O7", "which_is": "surface O bonded to 3 Zn", "atoms_like_it_with_itself": 2, "bond_lengths_ang": {"Zn": [1.87, 1.88, 1.89]}, "height_over_the_clean_face's_outermost_heavy_atom_ang": -2.8, "binding_energy_eV": {"r²SCAN": 536.27, "HSE06": 536.29, "PBEsol": 536.33}, "shifts": [{"from": "the substrate's own line", "eV": {"r²SCAN": -0.9, "HSE06": -0.96, "PBEsol": -0.87}, "initial-state_part_in_r²SCAN_eV": -1.14, "final-state_part_in_r²SCAN_eV": 0.24}], "in_r²SCAN": {"bader_charge_without_and_with_the_hole_e": [-1.25, -0.77], "range_of_the_like_atoms'_initial-state_shifts_from_this_one_eV": [0.0, 0.22], "correction_for_the_hole's_images_already_included_eV": 2.49}}, {"line": "O 1s", "atom": "O8", "which_is": "surface O bonded to 4 Zn", "atoms_like_it_with_itself": 1, "bond_lengths_ang": {"Zn": [1.9, 1.92, 1.98, 2.06]}, "height_over_the_clean_face's_outermost_heavy_atom_ang": -1.5, "binding_energy_eV": {"r²SCAN": 537.42, "HSE06": 537.48, "PBEsol": 537.45}, "shifts": [{"from": "the substrate's own line", "eV": {"r²SCAN": 0.25, "HSE06": 0.24, "PBEsol": 0.26}, "initial-state_part_in_r²SCAN_eV": -0.06, "final-state_part_in_r²SCAN_eV": 0.31}], "in_r²SCAN": {"bader_charge_without_and_with_the_hole_e": [-1.25, -0.79], "correction_for_the_hole's_images_already_included_eV": 2.6}}], "agreement_of_the_functionals": {"shifts_whose_sign_they_agree_on": 6, "shifts_whose_sign_they_disagree_on": 0, "other_shifts_within_0.1_eV_of_zero_in_one_or_more": 2, "their_mean_span": "0.18 eV, or 29% of the shifts' mean size"}, "clean_face's_top_atoms'_binding_energies_in_r²SCAN_eV": ["Zn bonded to 2 O and 2 F, 1.2 Å deep: 1028.17", "O bonded to 3 Zn, 1.8 Å deep: 536.53", "Zn bonded to 3 F and O, 1.4 Å deep: 1028.73", "Zn bonded to 3 O and F, 2.6 Å deep: 1027.94", "O bonded to 4 Zn, 2.6 Å deep: 536.99"], "structure": {"about": "In Å, with z along the outward normal. The atoms with lines are numbered, and the rest of the species and the slab's nearest atoms follow.", "cell_ang": [[12.903, 0.0, 0.0], [0.0, 10.392, 0.0], [0.0, 0.0, 25.0]], "atoms": ["Si1 0.00 0.00 0.00", "Cl2 -0.47 -5.29 1.60", "Cl3 1.93 -0.09 0.62", "Cl4 -1.08 -1.51 0.91", "O5 -0.09 -0.18 -1.61", "Zn6 -0.29 -6.65 -0.22", "O7 1.91 -3.13 -2.86", "O8 -0.16 -5.24 -1.60", "H -0.63 1.22 0.51", "Zn 2.93 -2.61 -1.38", "Zn 1.53 -2.41 -4.56", "Zn 1.36 -4.93 -2.73", "Zn -1.69 -4.95 -2.69", "F 1.41 -7.49 -0.12", "F -1.96 -7.56 -0.46", "Zn -1.63 0.02 -2.77", "Zn 1.48 0.24 -2.76", "Zn -0.30 -3.81 -0.13", "F -2.23 -3.70 -0.65", "F 1.45 -3.03 -0.14", "F 3.15 -0.63 -2.07", "F 3.08 -5.71 -1.93", "O 3.10 -3.03 -5.63", "F 4.93 -3.19 -3.01", "O 1.45 -5.65 -4.56", "F -1.99 1.97 -2.94", "O 1.44 -0.44 -4.58", "F -1.96 -2.97 -3.01", "O 1.89 2.07 -2.79", "F -3.28 -0.62 -1.92", "F -3.41 -5.75 -2.13", "O -0.07 -3.03 -5.58", "O -1.73 -5.58 -4.56"]}, "run_times": ["the ground state of a slab in VASP, in PBEsol and then r²SCAN and then HSE06, with its answer to a field (149 atoms): 4,027 s on 16 vCPUs (AMD EPYC).", "a core hole of a slab in VASP, in PBEsol and then r²SCAN and then HSE06, 8 runs (149 atoms): 2,552 to 3,233 s each on 16 vCPUs (AMD EPYC, Intel Xeon)."]}